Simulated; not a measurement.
{"formula": "Ba3Lu2IrO9", "space_group": "P-3m1", "property": "refractive index and optical absorption", "method": {"name": "r²SCAN by independent particles, moved to HSE06's gap, without excitons, local fields, phonons or spin–orbit coupling", "program": "dft", "known_error": "We have no test on magnets, and in our tests on 54 other crystals with direct gaps over 1.2 eV, it missed the refractive index measured below the gap by 3% on average."}, "notes": ["Spin–orbit coupling, which is left out, may change the gap and this spectrum.", "r²SCAN puts lutetium's filled 4f level too high, so it may form the valence top here or mix into it, where a real crystal's doesn't.", "The onsets share the error of HSE06's gap. In our one test on a magnet of a 4d or 5d metal HSE06's gap was about 2 eV wider than the measured one, and in 44 magnetic insulators of 3d metals it missed by 0.7 eV on average.", "The remaining notes are on the crystal's structure and ground state.", "With spin–orbit coupling a gap in r²SCAN is usually too narrow, so it needn't be nearer the real one than the gap without.", "The magnetic orders were compared without spin–orbit coupling, which is strong on Ir, and can change which is lowest.", "r²SCAN can choose the wrong magnetic order, or give one to a crystal that really has none."], "caution": "Some of these results are doubtful; see the notes after them.", "values": {"refractive_index_at_long_wavelengths": 2.35, "electronic_permittivity": 5.5, "refractive_index_at_589_nm": 3.12, "refractive_index_at_589_nm_by_polarisation": {"across c": 3.17, "along c": 3.01}, "birefringence_at_long_wavelengths": 0.051, "birefringence_at_589_nm": 0.577, "abbe_number": null, "onset_of_direct_absorption_at_1_per_μm_eV": 1.88, "onset_above_band_gap_eV": 0.06, "onset_of_direct_absorption_at_10_per_μm_eV": 2.15, "direct_absorption_at_589_nm_per_μm": 6.3, "efficiency_of_an_ideal_solar_cell_0.5_μm_thick_by_direct_absorption_percent": 23.9}, "structure": {"cell": {"a": 5.952, "c": 7.264}, "sites": [["Ba", "1a", 0, 0, 0], ["Ba", "2d", "1/3", "2/3", 0.3217], ["Lu", "2d", "1/3", "2/3", 0.8326], ["Ir", "1b", 0, 0, 0.5], ["O", "3e", 0.5, 0, 0], ["O", "6i", 0.1545, 0.8455, 0.6517]], "relaxed_in": "r²SCAN", "starting_structure": "a guess, made by putting other elements into another crystal's structure, and relaxing or resizing it with learned potentials"}, "ground_state": {"method": "r²SCAN", "program": "dft", "energy_above_hull_meV_per_atom": 0, "magnetic_order": "antiferromagnetic"}, "notes_on_the_results": {"notes": ["Every transition is moved up by 1.02 eV, which makes the least direct gap 1.83 eV, as in HSE06. That is also its band gap, to within 0.02 eV.", "The transition across r²SCAN's least direct gap is weak: its Kane energy 2|p|²/m is 0.02 eV, as a mean over polarisations (0.03 across c and 0.00 along c). No transition at that point up to 3.0 eV higher has a mean Kane energy of 1 eV.", "Some polarisation reaches 1 per μm at 1.83 eV, and at 2.02 eV all of them do, a spread of 0.19 eV. By axis, it is first reached at 1.86 eV across c and 1.91 eV along c. In between, the strongest absorption falls back to 1.6 per μm, at 1.94 eV.", "Up to 9 eV, the mean ε₂, smoothed by 0.1 eV, has peaks of 4.3 at 2.3 eV, 3.5 at 2.9 eV and 3.5 at 6.0 eV.", "Light of 589 nm lies above the direct gap, so the index there is the real part of a complex one, which we haven't tested and which can change fast with the wavelength. The mean index doesn't rise from 656 nm to 486, where it is 2.74 and 2.49, so it has no Abbe number.", "Sunlight (AM1.5G) offers 19.1 mA/cm² above the band gap of 1.82 eV, of which a film 500 nm thick on a mirror, with no reflection at its front, absorbs 17.1. With only the radiative loss of a perfect absorber with that gap, a film's efficiency would be 23.9%. That is as uncertain as the absorption near the edge.", "The shift exceeds the gap that it corrects, so the strength of the absorption near the edge is uncertain. Where that absorption is strong, the index is uncertain too, even at long wavelengths. In a magnet one shift for all transitions is crude, and those within an ion's own shell, which colour many such crystals, are missing. If p, d or f levels of Ir form a band edge, spin–orbit coupling mixes them, which can brighten a weak or forbidden transition, though not one that parity forbids, and can shrink the spread between polarisations.", "The order of its spins splits polarisations that the given structure makes alike, so the spread of the onsets is unsure, and the birefringence may owe something to that order.", "The remaining notes are on the crystal's structure and ground state.", "The ground state's band edges weren't searched for again with spin–orbit coupling, so its gap with that may be too wide.", "Without a U, the gap in r²SCAN of a compound with moments on an open d shell can be several times too narrow."]}, "run_times": {"this_property": ["HSE06 single point with band energies (30 atoms, 18 k-points, bands at 12 k-points, spin-polarised): 2.8 min on 16 vCPUs (Intel Xeon).", "r²SCAN single point with independent-particle optics (30 atoms, 90 k-points, 45-point k-mesh for the optics, 305 bands, k·p interpolation between the k-points, spin-polarised): 3.1 min on 16 vCPUs (Intel Xeon).", "r²SCAN single point with independent-particle optics (30 atoms, 90 k-points, 1 k-point for the optics, 99 empty bands, spin-polarised): 2.3 min on 16 vCPUs (Intel Xeon).", "Together these used 2.2 vCPU-hours."]}}